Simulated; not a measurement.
{"formula": "Ag6Si2O7", "space_group": "C2/m", "property": "elastic stiffness", "method": {"name": "r²SCAN, from the stresses under strains of about 1% with the atoms relaxed, at 0 K", "program": "dft", "known_error": "In our tests of r²SCAN on semiconductors and insulators without moments, the bulk modulus was typically 6% from the measured one (167 crystals), and the shear modulus 4%, mostly too high (57)."}, "notes": ["The constants are the independent ones, in Voigt's notation, with x along a and y in the plane of a and b.", "The remaining notes are on the crystal's structure and ground state.", "r²SCAN puts Cu's and Ag's filled d levels too high, so such a compound's gap is typically 0.8 to 1.5 eV too narrow, and can close."], "structure": {"cell": {"a": 12.829, "b": 9.782, "c": 10.599, "beta": 105.9}, "sites": [["Ag", "4i", 0.4616, 0, 0.6298], ["Ag", "8j", 0.0065, 0.1529, 0.342], ["Ag", "8j", 0.0812, 0.3585, 0.1442], ["Ag", "8j", 0.1853, 0.1795, 0.8666], ["Ag", "8j", 0.2253, 0.3253, 0.6252], ["Si", "4i", 0.1052, 0, 0.1267], ["Si", "4i", 0.1997, 0, 0.6136], ["Si", "4i", 0.344, 0, 0.1244], ["O", "2a", 0, 0, 0], ["O", "4i", 0.2097, 0, 0.0651], ["O", "4i", 0.2482, 0, 0.7758], ["O", "4i", 0.2978, 0, 0.5423], ["O", "4i", 0.373, 0, 0.2842], ["O", "8j", 0.1103, 0.1363, 0.2144], ["O", "8j", 0.1131, 0.3613, 0.9307], ["O", "8j", 0.1253, 0.1367, 0.5665]], "relaxed_in": "r²SCAN", "starting_structure": "a measured one from the Crystallography Open Database"}, "values": {"bulk_modulus_GPa": null, "shear_modulus_GPa": null, "young_modulus_GPa": null, "poisson_ratio": null, "elastically_stable": false, "elastic_constants_GPa": {"C11": 133, "C12": 70.0, "C13": 76.0, "C22": 118, "C23": 72.8, "C33": 96.4, "C44": -5.7, "C55": 18.3, "C66": -2.3, "C15": 15.6, "C25": 2.8, "C35": -0.1, "C46": -4.2}, "density_g_per_cm3": 6.35}, "measured": ["Measured on Ag6Si2O7 (monoclinic, P2/c): density 6.58 g/cm³ (single crystal)."], "ground_state": {"method": "r²SCAN", "program": "dft", "energy_above_hull_meV_per_atom": 23, "magnetic_order": "none"}, "notes_on_the_results": {"notes": ["The crystal is mechanically unstable, and has no moduli: a strain in the proportions ε₄ = 1, ε₆ = 0.7 lowers its energy."]}, "run_times": {"this_property": ["r²SCAN relaxation in a fixed cell for the elastic constants, 9 runs (45 atoms, 96 k-points): from 83 s (2 steps) to 4.0 min (7 steps) on 16 vCPUs (AMD EPYC), summing to 20 min.", "r²SCAN single point for the elastic constants (45 atoms, 96 k-points): 36 s on 16 vCPUs (AMD EPYC).", "Together these used 5.5 vCPU-hours."]}}